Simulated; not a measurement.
{"material": "amorphous Ge₁₉Te₄₂S₃₉", "nominal_atomic_percent": {"Ge": 19.0, "S": 39.0, "Te": 42.0}, "how_its_cells_were_made": "A learned potential (a NEP) cooled 6 melts of about 100 atoms (starting temperature 1200 K) at 0.7 K/ps, under 0.3 GPa, and another, PET-MAD, annealed them. VASP, in r²SCAN+rVV10 without spin, then relaxed each glass's atoms and volume at 0 K. The melts were cooled under a load, which was chosen to bring six trial glasses near their measured densities. So fast a quench leaves more disorder than a real glass has, and the composition may really crystallise or unmix.", "caution": "Some of these results are doubtful; see the notes after them.", "cells": 6, "density": {"method": "The volume that VASP's r²SCAN+rVV10 gave after the learned potential's quench.", "known_error": "It was about 4% under the measured density in 32 chalcogenide glasses and films.", "g_per_cm3": 4.2}, "thermal_conductivity": {"method": "Calculated by the harmonic theory of Allen and Feldman, in r²SCAN+rVV10 without spin, by our plane-wave PAW DFT code. That relaxed each cell's atoms again at its volume, to 0.003 eV/Å, and found its force constants by perturbation theory, at 300 eV and Γ. They were interpolated to 4×4×4 wavevectors, with the long-ranged forces of the Born charges. Those forces are left out in cells 1, 3, 4 and 6, and the levels there are smeared by 0.05 eV. A mode's diffusivity sums its couplings to the others by the heat flux, and we gave that sum's delta function a Gaussian's standard deviation of 0.42 to 0.44 meV, which is four spacings of the lower half of the modes. The modes have Bose–Einstein statistics, and the structure is frozen at every temperature. Anharmonicity, the long free paths of sound waves, any electrons' heat and a film's interfaces are left out.", "known_error": "It usually reads low, and it failed its check on changes. For about 35 chalcogenide glasses and films at room temperature, it gave a median of about 0.75 of the measured value, and 0.6 to 1.15 for eight in ten. Most bulk selenides read about 0.7, as did Ge₂Sb₂Te₅, the best-measured film, while one laboratory's films and two Te-rich glasses mostly read high. It followed the changes among bulk Ge–Ga–Se glasses, but among like tellurides it did worse than assuming none. Other temperatures are unchecked, and many such glasses soften or crystallise below 600 K.", "numerical_tests": "In tests on about ten chalcogenide cells, another k-point moved the value at 300 K by up to 4%, and the recommended 500 eV by about 1% at most. Leaving out the Born charges' forces lowered it by 2 to 6%. VASP's force constants, with our own sum, gave 7% more in one cell. Twice the atoms moved GeSe₂'s by −1 ± 3%.", "cautions": ["Some of these results are doubtful; see the notes after them."], "at_300_k_w_per_m_k": 0.146, "its_standard_error_over_the_cells": 0.003, "by_cell_at_300_k_w_per_m_k": {"1": 0.154, "2": 0.14, "3": 0.157, "4": 0.144, "5": 0.136, "6": 0.147}, "thermal_diffusivity_at_300_k_mm2_per_s": 0.121, "by_temperature_w_per_m_k": {"100 K": 0.129, "150 K": 0.138, "200 K": 0.142, "250 K": 0.145, "300 K": 0.146, "400 K": 0.148, "500 K": 0.149, "600 K": 0.149}, "notes_on_the_results": {"cautions": ["In cells 5 and 6, some interpolated modes away from Γ are imaginary, and are left out.", "Cell 1: Its response to a field was very uneven, or off by over 10% by the program's estimate, so it was run again without the field."]}}, "minimum_thermal_conductivity": {"method": "Cahill and Pohl's formula, for comparison, with the speeds of sound from Voigt's averages of VASP's r²SCAN+rVV10 elastic constants. For those a learned potential proposed how the ions follow a strain.", "known_error": "It reads high. For about 35 chalcogenides, the value at 300 K was a median 1.3 times the measured one, and 1.1 to 2.1 for eight in ten. Such cells' Young's moduli average about 14% under the measured ones, so the speeds are probably a little low.", "longitudinal_and_transverse_speeds_km_per_s": [2.36, 1.3], "at_300_k_w_per_m_k": 0.27, "at_high_temperature_w_per_m_k": 0.28}, "thermodynamics": {"method": "Our harmonic sums over the same r²SCAN+rVV10 modes of our DFT code, at constant volume.", "known_error": "They weren't checked against measurements. They leave out anharmonicity, expansion, the glass transition and the configurational entropy.", "heat_capacity_j_per_g_k": {"100 K": 0.203, "150 K": 0.243, "200 K": 0.266, "250 K": 0.28, "300 K": 0.289, "400 K": 0.298, "500 K": 0.303, "600 K": 0.306}, "vibrational_entropy_at_300_k_j_per_k_and_mole_of_atoms": 39.9, "zero_point_energy_mev_per_atom": 31.2}, "vibrations": {"method": "Our sums over the same harmonic r²SCAN+rVV10 modes and Allen–Feldman diffusivities of our DFT code, with the cells pooled. A participation ratio is 1 where all atoms share a mode's energy equally.", "known_error": "They weren't checked against measurements. In four cells of various glasses, VASP's wavenumbers agreed within about 5 cm⁻¹ (root mean square). So small a cell describes the lowest band poorly, and overstates a localised mode's participation ratio.", "columns": ["per cent of the modes", "their mean diffusivity in mm²/s", "per cent of the conductivity at 300 K", "their mean participation ratio at Γ", "per cent of the infrared intensity at Γ, by the Born charges of cells 2 and 5"], "by_wavenumber_per_cm": {"0 to 50": [17.6, 0.277, 43.6, 0.34, 3.3], "50 to 100": [22.3, 0.161, 32.0, 0.36, 10.3], "100 to 150": [16.7, 0.089, 13.0, 0.27, 10.4], "150 to 200": [14.5, 0.043, 5.3, 0.18, 6.7], "200 to 250": [4.0, 0.024, 0.8, 0.1, 4.3], "250 to 300": [0.9, 0.002, 0.0, 0.02, 3.6], "300 to 350": [7.7, 0.023, 1.3, 0.1, 17.5], "350 to 400": [10.5, 0.042, 3.0, 0.16, 29.9], "400 to 450": [5.6, 0.027, 1.0, 0.12, 13.8], "450 to 500": [0.2, 0.0, 0.0, 0.02, 0.1]}}, "notes_on_the_results": {"caution": ["Some or all of this glass's cells have partly unmixed, into domains about as wide as a cell. So the values can depend on the cell's size, and needn't be a uniform glass's. "]}, "run_times": ["r²SCAN+rVV10 relaxation, perturbation theory with a field and Allen–Feldman sums in our DFT code, 3 runs (100 atoms): 893 to 916 s each on 16 vCPUs (AMD EPYC).", "r²SCAN+rVV10 relaxation, perturbation theory and Allen–Feldman sums in our DFT code, 4 runs (100 atoms): 707 to 808 s each on 16 vCPUs (AMD EPYC)."]}